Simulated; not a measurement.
{"formula": "Sc4MgRh2", "space_group": "R-3m", "property": "Bader charges", "method": {"name": "r²SCAN, with Bader's analysis of the density", "program": "our DFT code", "known_error": "In our tests on over 100 crystals, our DFT code's and VASP's mean charges of an element differed by 0.01 e in the median, and by about 0.3 e at most, in perchlorates, where our DFT code's match a calculation with all the electrons."}, "notes": ["Sites are numbered by element in the order of the structure's list, and are given only where an element's atoms differ by 0.05 e or more.", "A Bader charge is not an oxidation state: in a salt it's usually smaller, and in an alloy it also counts how the atoms share the space.", "Our own script averages the atoms' charges, and gives any maximum of the density on a bond between two like atoms of a non-metal or metalloid to those atoms.", "Electrons between the atoms, as in an electride, count as an atom's unless the density has a maximum there."], "values": {"mean_charges_e": {"Sc": 1.38, "Mg": 1.37, "Rh": -3.44}, "charges_of_unlike_sites_e": {"Sc1": 1.33, "Sc2": 1.43}, "mean_basin_volumes_Å3": {"Sc": 13.1, "Mg": 7.0, "Rh": 40.2}}, "structure": {"cell": {"a": 4.786, "c": 21.141}, "sites": [["Sc", "6c", 0, 0, 0.1355], ["Sc", "6c", 0, 0, 0.3847], ["Mg", "3a", 0, 0, 0], ["Rh", "6c", 0, 0, 0.2556]], "relaxed_in": "r²SCAN", "starting_structure": "a calculated one from the Alexandria database"}, "ground_state": {"method": "r²SCAN", "program": "our DFT code", "energy_above_hull_meV_per_atom": 75, "magnetic_order": "none"}, "run_times": {"this_property": ["Our DFT code, r²SCAN single point with Bader charges (7 atoms, 864 k-points): 19 s on 4 vCPUs (AMD EPYC)."]}}